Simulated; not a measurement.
{"material": "amorphous Sn₅₂Zn₄₈ oxide", "family": "amorphous oxide semiconductors", "design": {"base": "Sn", "second": "Zn", "second_percent": 48, "third": null, "third_percent": 0, "fourth": null, "fourth_percent": 0}, "nominal_atomic_percent": {"O": 60.32, "Sn": 20.63, "Zn": 19.05}, "method": "One cell of this glass, which learned potentials quenched from the melt and DFT then relaxed. One cell's values scatter about the glass's. Springs kept the hot anions from pairing. So fast a quench leaves more disorder than a real glass has, and the composition may really crystallise or unmix. VASP then calculated the cells in r²SCAN+rVV10 at one k-point, without spin. A cell counts as relaxed if no force is over 0.15 eV/Å. A learned potential proposes how the ions follow a strain or a field, and directions in which it slides are pinned. That can leave one cell's modulus a fifth too high. The moduli are Voigt's averages, an upper bound. Neighbours are counted within 1.32 times the cation's usual distance to its three nearest anions, and their means are over the cations. The mean bond length averages each kind of bond's median. The formation energy is from the elements' crystals and molecules, whose runs had their own cutoff and k-meshes, with no correction. The electrons' responses are plain r²SCAN's. ε∞ is from our DFT code, by perturbation theory on a 3×3×3 mesh, with the cells as VASP had relaxed them. The ions' part of κ is VASP's, with Born charges from a finite field at one k-point. The spectrum is VASP's, of independent electrons on a 3×3×3 mesh, with the empty bands raised by HSE06's shift. Tauc's line is fitted where α is 30,000 to 200,000 per cm, and no gap is given where it ends well below the cells' lowest transitions. The index is at 633 nm, from our DFT code's ε∞, with that spectrum's dispersion.", "check_against_measurements": {"summary": "Against measurements on dense films and bulk glasses of oxides and oxynitrides, this method's mean error, and its root-mean-square error in a change, were: density 1% low and 5% (45 cases); Young's modulus 18% low and 21% (29 cases); index 1% high and 3% (34 cases); dielectric constant κ 3% low and 37% (76 cases); Tauc gap 13% low and 23% (31 cases, and 1 with no value). Over amorphous materials of all sorts, they were 1% high and 2% for 50 bond lengths, and 1% high and 13% for 53 coordination numbers. No formation energy or thermal conductivity was compared. Those cases had ε∞ from VASP's finite field at one k-point, so the index and κ with our DFT code's ε∞ haven't been compared with measurements.", "properties": {"density": {"bar": "met", "least_change_taken_as_resolved": "12%"}, "Young's modulus": {"bar": "missed, with an error in a change of 21% (23% among films), against a bar of 11% and 64% for predicting no change", "least_change_taken_as_resolved": "26%"}, "refractive index": {"bar": "missed, with an error in a change of 4.1% among films, against a bar of 3.5% and 19% for predicting no change", "least_change_taken_as_resolved": "7%"}, "dielectric constant κ": {"bar": "missed, with an error in a change of 37% (45% among films), against a bar of 15% and 90% for predicting no change", "least_change_taken_as_resolved": "57%"}, "mean bond length": {"bar": "missed, with an error in a change of 2.7% among films, against a bar of 2% and 22% for predicting no change", "least_change_taken_as_resolved": "4%"}, "mean coordination number": {"bar": "missed, with an error in a change of 13% (15% among films), against a bar of 10% and 69% for predicting no change", "least_change_taken_as_resolved": "17%"}}}, "atoms_in_the_cell": {"O": 61, "Sn": 21, "Zn": 19}, "density_g_per_cm3": 6.211, "youngs_modulus_gpa": 108.757, "mean_coordination": 5.175, "mean_bond_length_angstrom": 2.035, "formation_energy_ev_per_atom": -1.698, "static_dielectric_constant": 14.706, "refractive_index": 2.116, "bulk_modulus_gpa": 108.691, "shear_modulus_gpa": 40.787, "electronic_dielectric_constant": 4.238, "hse06_gap_between_levels_at_gamma_ev": 2.17, "failures": [], "structure_from_the_learned_potential": {"cubic_cell_side_angstrom": 10.813, "positions_angstrom": {"O": [[5.463, 8.535, 4.617], [7.359, 0.049, 8.168], [8.875, 7.725, 3.733], [0.896, 7.988, 4.465], [0.083, 3.559, 6.088], [3.195, 8.56, 2.498], [4.115, 4.216, 7.552], [5.417, 1.441, 5.969], [1.411, 0.95, 9.929], [10.7, 6.902, 1.712], [1.551, 4.071, 3.181], [2.614, 2.133, 6.645], [3.854, 10.382, 0.807], [4.365, 0.65, 8.917], [1.082, 1.649, 4.452], [7.84, 7.126, 0.49], [2.748, 1.678, 1.94], [6.597, 6.297, 3.336], [1.541, 9.656, 7.364], [3.105, 10.448, 4.777], [8.909, 2.263, 4.128], [7.558, 3.959, 0.56], [9.798, 9.085, 7.839], [4.897, 0.55, 3.149], [9.674, 10.289, 10.264], [1.961, 5.287, 5.779], [5.901, 6.182, 6.178], [3.981, 3.425, 4.376], [2.292, 5.721, 0.146], [0.922, 10.263, 2.307], [7.101, 8.125, 9.042], [9.935, 10.346, 5.321], [8.442, 1.601, 6.58], [4.729, 7.127, 0.942], [6.319, 2.978, 8.789], [1.249, 4.024, 8.663], [7.788, 0.953, 1.773], [5.072, 9.598, 6.983], [10.173, 2.249, 1.511], [6.652, 3.923, 5.824], [10.153, 6.684, 6.674], [3.145, 7.746, 6.326], [4.749, 4.246, 1.552], [6.604, 10.08, 10.59], [6.439, 9.117, 2.295], [7.203, 10.694, 4.866], [0.077, 0.96, 7.524], [5.204, 5.372, 9.607], [9.236, 9.514, 1.932], [1.545, 8.659, 9.905], [3.643, 3.128, 10.107], [6.506, 2.894, 3.263], [3.885, 6.166, 3.583], [5.237, 1.81, 0.769], [4.297, 8.439, 9.332], [9.373, 2.838, 9.359], [7.805, 5.436, 8.292], [9.991, 6.244, 9.429], [1.953, 6.394, 8.404], [7.843, 8.249, 6.448], [9.175, 4.746, 2.658]], "Sn": [[0.559, 5.24, 7.226], [10.241, 1.678, 5.631], [5.686, 3.628, 10.644], [2.693, 8.227, 8.159], [5.734, 9.888, 8.829], [7.107, 2.155, 5.106], [2.076, 3.398, 5.145], [8.715, 7.247, 8.083], [5.105, 10.462, 5.148], [8.357, 2.878, 2.184], [3.299, 1.201, 10.544], [0.339, 10.236, 8.976], [8.371, 10.194, 6.605], [2.835, 10.508, 2.764], [4.54, 2.61, 2.669], [6.021, 0.055, 1.442], [10.738, 8.592, 2.869], [3.039, 4.84, 9.224], [8.318, 6.474, 2.237], [6.084, 4.711, 7.6], [5.06, 7.699, 2.837]], "Zn": [[4.348, 2.158, 7.516], [9.804, 0.42, 1.115], [0.338, 2.377, 8.879], [0.926, 2.309, 2.537], [3.398, 5.606, 1.698], [0.705, 6.804, 10.478], [0.081, 8.603, 6.102], [6.064, 7.02, 10.333], [5.017, 7.768, 6.407], [5.297, 4.968, 4.61], [0.266, 5.245, 2.642], [8.28, 9.002, 10.784], [2.477, 6.877, 4.746], [7.32, 7.163, 5.003], [8.001, 9.683, 3.402], [2.052, 0.385, 6.253], [8.858, 4.599, 9.805], [7.978, 1.869, 8.58], [3.345, 8.48, 0.37]]}}, "structure_relaxed_by_dft": {"cubic_cell_side_angstrom": 10.8, "positions_angstrom": {"O": [[5.444, 8.532, 4.603], [7.349, 0.05, 8.156], [8.869, 7.692, 3.72], [0.893, 7.979, 4.46], [0.07, 3.557, 6.066], [3.173, 8.552, 2.519], [4.097, 4.22, 7.531], [5.412, 1.446, 5.973], [1.411, 0.937, 9.918], [10.729, 6.906, 1.693], [1.592, 4.088, 3.153], [2.61, 2.136, 6.636], [3.844, 10.362, 0.809], [4.356, 0.644, 8.914], [1.089, 1.663, 4.424], [7.822, 7.11, 0.485], [2.749, 1.684, 1.931], [6.579, 6.273, 3.332], [1.544, 9.629, 7.365], [3.089, 10.465, 4.777], [8.905, 2.264, 4.119], [7.548, 3.968, 0.572], [9.783, 9.074, 7.835], [4.896, 0.55, 3.151], [9.668, 10.266, 10.254], [1.956, 5.282, 5.765], [5.91, 6.176, 6.165], [3.988, 3.414, 4.374], [2.273, 5.7, 0.144], [0.91, 10.257, 2.289], [7.084, 8.117, 9.026], [9.925, 10.332, 5.297], [8.443, 1.603, 6.577], [4.703, 7.114, 0.941], [6.306, 2.973, 8.779], [1.237, 4.012, 8.65], [7.782, 0.948, 1.779], [5.061, 9.596, 6.972], [10.164, 2.251, 1.495], [6.667, 3.917, 5.824], [10.139, 6.674, 6.674], [3.154, 7.737, 6.318], [4.744, 4.246, 1.551], [6.606, 10.084, 10.574], [6.426, 9.097, 2.286], [7.19, 10.689, 4.864], [0.092, 0.952, 7.504], [5.186, 5.368, 9.59], [9.218, 9.495, 1.93], [1.557, 8.643, 9.908], [3.632, 3.126, 10.096], [6.503, 2.898, 3.265], [3.876, 6.152, 3.578], [5.24, 1.81, 0.763], [4.299, 8.422, 9.319], [9.357, 2.833, 9.363], [7.79, 5.428, 8.283], [9.959, 6.253, 9.436], [1.939, 6.382, 8.38], [7.83, 8.242, 6.438], [9.187, 4.737, 2.642]], "Sn": [[0.553, 5.22, 7.203], [10.233, 1.677, 5.611], [5.681, 3.631, 10.631], [2.698, 8.202, 8.152], [5.73, 9.871, 8.819], [7.104, 2.149, 5.106], [2.088, 3.396, 5.132], [8.697, 7.239, 8.079], [5.09, 10.458, 5.142], [8.354, 2.871, 2.183], [3.295, 1.201, 10.539], [0.343, 10.215, 8.967], [8.366, 10.181, 6.597], [2.821, 10.503, 2.764], [4.543, 2.607, 2.664], [6.015, 0.054, 1.442], [10.725, 8.581, 2.865], [3.024, 4.833, 9.211], [8.288, 6.446, 2.228], [6.068, 4.708, 7.588], [5.039, 7.684, 2.83]], "Zn": [[4.346, 2.157, 7.517], [9.806, 0.414, 1.117], [0.335, 2.361, 8.887], [0.933, 2.33, 2.507], [3.347, 5.567, 1.719], [0.689, 6.801, 10.487], [0.087, 8.588, 6.103], [6.04, 7.016, 10.318], [5.033, 7.765, 6.394], [5.308, 4.959, 4.588], [0.286, 5.253, 2.624], [8.268, 8.992, 10.787], [2.478, 6.876, 4.736], [7.331, 7.136, 4.995], [7.979, 9.682, 3.398], [2.034, 0.383, 6.27], [8.851, 4.604, 9.801], [7.967, 1.869, 8.571], [3.315, 8.457, 0.374]]}}, "run_times": ["melt and quench on the learned potential PET-MAD-S 1.6, 3 runs (101 atoms): 8,830 to 10,405 s each on 4 vCPUs (AMD EPYC).", "r²SCAN response to a field in our DFT code, 4 runs (98 to 101 atoms): 26 to 30 s each on one H100."]}